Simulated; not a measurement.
{"formula": "Fr2InBr5", "space_group": "I4mm", "property": "electric field gradients and quadrupole couplings", "method": {"name": "r²SCAN+rVV10", "program": "dft", "known_error": "In our tests on 74 crystals, 83 quadrupole couplings of various elements lay typically 10% from the measured ones, and within 25% four times in five, though small ones can be far off."}, "notes": ["The gradients are for atoms at rest. Vzz is the tensor's principal value of largest size. A coupling is the size of eQVzz/h, for the isotope's tabulated quadrupole moment Q (Stone, IAEA, INDC(NDS)-0833, 2021). A site's number counts its element's sites in the structure's order.", "Spin–orbit coupling is left out, which can move the gradients at and beside In. In our tests it moved some heavy elements' by next to nothing, and Bi's in Bi₂Se₃ by over half.", "We haven't compared a gradient at Fr with measurement, so the known error doesn't cover it.", "The remaining notes are on the crystal's structure and ground state.", "Nearly all the compounds of Fr from which the hull is built are copies of like elements' compounds, so a missing competing phase is likelier than usual.", "The gap of a halide in r²SCAN+rVV10 is typically 25 to 35% too narrow, by our tests."], "structure": {"cell": {"a": 7.965, "c": 10.392}, "sites": [["Fr", "4b", 0, 0.5, 0], ["In", "2a", 0, 0, 0.2045], ["Br", "2a", 0, 0, 0.96], ["Br", "8c", 0.23, 0.23, 0.2548]], "relaxed_in": "r²SCAN+rVV10", "starting_structure": "a guess, made by putting other elements into another crystal's structure, with its cell estimated from like compounds, by learned potentials and a fit to DFT's volumes"}, "values": {"sites": {"Fr": {"Vzz_1e21_V_per_m2": 8.12, "asymmetry": 0.5}, "In": {"Vzz_1e21_V_per_m2": 4.65, "asymmetry": 0.0, "isotope": "115In", "quadrupole_coupling_size_MHz": 86.9, "highest_NQR_line_MHz": 14.5}, "Br1": {"Vzz_1e21_V_per_m2": 30.3, "asymmetry": 0.0, "Vzz_axis": "along c (towards a neighbouring In)", "isotope": "79Br", "quadrupole_coupling_size_MHz": 226, "highest_NQR_line_MHz": 113}, "Br2": {"Vzz_1e21_V_per_m2": 26.0, "asymmetry": 0.25, "Vzz_axis": "towards a neighbouring In", "isotope": "79Br", "quadrupole_coupling_size_MHz": 194, "highest_NQR_line_MHz": 97.9}}}, "ground_state": {"method": "r²SCAN+rVV10", "program": "dft", "energy_above_hull_meV_per_atom": 35, "magnetic_order": "none"}, "notes_on_the_results": {"notes": ["By Löwdin's projections, Br1's p orbital along the axis of Vzz holds 1.62 electrons, and the two across it 1.92 each on average; Br2's p orbital along the axis of Vzz holds 1.66 electrons, and the two across it 1.93 each on average. These counts move charge from anions to cations, so they compare only between sites with like neighbours, and to about 0.03 electron. In our tests such counts followed large changes of a gradient, but not always those of about 10%."]}, "run_times": {"this_property": ["r²SCAN+rVV10 single point with electric field gradients (8 atoms, 5×5×5 k-mesh): 49 s on 4 vCPUs (Intel Xeon).", "r²SCAN+rVV10 single point (8 atoms, 5×5×5 k-mesh): 51 s on 4 vCPUs (Intel Xeon).", "Together these used 6.7 vCPU-minutes."]}}